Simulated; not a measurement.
{"formula": "La2ScAg3", "space_group": "P4/mmm", "property": "optical response and colour of a metal", "method": {"name": "r²SCAN", "program": "dft", "known_error": "In our tests on 21 metals, its reflectance near 633 nm missed the measured one by 4 percentage points in the median, but by 19 to 28 in copper, TiN and AuAl₂, and in an earlier test by 38 in VN."}, "notes": ["The spectrum is that of independent particles, without local fields or spin–orbit coupling. The free electrons' damping isn't calculated, but taken as 0.1 eV. The transitions between bands are smeared by 0.1 eV, and their lifetimes, which would smooth peaks and dips, are left out.", "A reflectance is a flat surface's at normal incidence, and the colour is that of its mirror reflection in daylight. They and ε are means over polarisations. The film is free-standing and has that mean ε, and the sunlight is AM1.5G. The sphere is far smaller than the wavelength, and a value for a range is a mean over photon energy.", "r²SCAN puts the filled d bands of Ag too high, so any transitions from them begin too low, in a true metal by some tenths of an eV. r²SCAN misplaces the f levels of La, so the transitions from or to them are unreliable.", "The lowest plasmon is taken as the first energy at which ε₁ rises through zero with an ε₂ under 2, or under 5 if that zero is sharp. The strongest peak of energy loss can lie far higher. Over 8 eV ε₁ often grazes zero, so the plasmon can be many eV wide, and another zero could have counted. Its energy hasn't been tested against measurement."], "values": {"unscreened_plasma_energy_of_free_electrons_eV": 4.46, "least_unscreened_plasma_energy_over_polarisations_eV": 3.56, "polarisation_of_plasmon_and_onset": "across c", "lowest_plasmon_eV": 10.8, "interband_onset_eV": null, "reflectance_percent": {"450 nm": 51, "550 nm": 47, "633 nm": 53, "650 nm": 55}, "permittivity_at_633_nm": {"ε1": -4.2, "ε2": 11}, "interband_ε2": {"0.5 eV": 60, "0.75 eV": 43, "1 eV": 30, "1.25 eV": 19, "1.5 eV": 14, "2 eV": 11, "3 eV": 7.7, "5 eV": 5.2}, "plasmonic_quality_−ε1/ε2_at_633_nm": 0.38, "colour_CIELAB": {"L*": 75, "a*": 3, "b*": -1, "C*": 3}, "sunlight_absorbed_by_an_opaque_piece_percent": 39, "daylight_through_a_10_nm_film_percent": 36, "width_of_hyperbolic_range_eV": 0.0, "absorption_of_a_small_sphere_in_water_um2_per_um3": {"400 to 700 nm": 26, "700 to 1350 nm": 6.8}, "mean_interband_ε2_from_800_to_2500_nm": 31}, "structure": {"cell": {"a": 3.606, "c": 11.446}, "sites": [["La", "2g", 0, 0, 0.3201], ["Sc", "1a", 0, 0, 0], ["Ag", "1d", 0.5, 0.5, 0.5], ["Ag", "2h", 0.5, 0.5, 0.1315]], "relaxed_in": "r²SCAN", "starting_structure": "a calculated one from the Alexandria database"}, "ground_state": {"method": "r²SCAN", "program": "dft", "energy_above_hull_meV_per_atom": 31, "magnetic_order": "none"}, "notes_on_the_results": {"notes": ["The free electrons' plasma energy is 4.46 eV (4.9 across c and 3.6 along c). The plasmon is given for light polarised across c, where the crystal conducts best. That polarisation's ε₁ first rises through zero at 3.98 eV, but with an ε₂ of 5.4 that is too damped to count as a plasmon. The lowest zero that is sharp, or has little loss, is the plasmon at 10.80 eV.", "Up to 8 eV, the mean ε₂ of the transitions between bands has a local peak of 7.2 at 6.0 eV. For light polarised across c, the ε₂ of the transitions between bands is already over 1 at 0.3 eV, the lowest energy that is looked at, so no onset is given. A clear window, in which it stays under 1 just above the plasmon, is looked for only where the plasmon lies under 5 eV.", "At 633 nm, depending on the polarisation, it reflects 54% across c and 51% along c, a contrast of 3 points.", "Between 0.5 and 5 eV, a small sphere of it in water absorbs with its most prominent peak at 3.80 eV, where its cross-section for each volume is 61 μm² per μm³ and ε is −0.69 + 4.3i for the polarisation that absorbs most. The sphere's plasmon needs ε₁ near −3.5 and a small ε₂.", "From 5.81 eV to 6.14 eV, ε₁ is negative for one polarisation and positive for another. But to count as hyperbolic it has to be larger in size than ε₂ in both, and no such range is 0.05 eV wide. Within that stretch it comes nearest at 6.02 eV, where ε is −1.6 + 7.0i across c and 1.7 + 7.5i along c."]}, "run_times": {"this_property": ["r²SCAN single point with independent-particle optics (6 atoms, 392 k-points, 118 bands, k·p interpolation between the k-points): 83 s on 4 vCPUs (AMD EPYC)."]}}